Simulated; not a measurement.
{"formula": "Ba2SiSe2S2", "space_group": "P2_1/m", "property": "lattice thermal conductivity", "of": {"temperature_K": 300}, "method": {"name": "the phonons' Boltzmann equation with three-phonon, four-phonon and isotope scattering, and wave-like tunnelling between branches, on forces from r²SCAN+rVV10", "program": "The DFT code, phono3py 4.13 and FourPhonon 1.3, with our own scripts for the force constants", "known_error": "In our test of r²SCAN near 300 K on 7 crystals with such strongly damped phonons, it was typically a factor of 1.4 from the measured value, and mostly too low."}, "notes": ["Se and S are ordered here on sites with like surroundings, over which a real sample may mix them at random. The conductivity is the ordered model's. Scattering by disorder is left out, so the disordered alloy's may be several times lower, above all where it mixes unlike masses.", "The conductivity is a mean over directions, for the perfect lattice as it is at 0 K, whether or not that survives to this temperature.", "The force constants were fitted to the forces in 100 randomly displaced supercells, with Born charges found by perturbation theory with r²SCAN.", "The strongest bonds set the cubic forces' share, which says little of a loosely held atom.", "The carriers' medians are weighted by the heat that each mode carries, and that of the free path needn't be the product of the other two. These medians follow whichever modes still carry the heat, so more scattering can raise them.", "Branches are counted from the lowest at each wavevector.", "The phonons' mesh has 567 wavevectors, and a listed mode's share of the heat is that of all its equivalent wavevectors together. The modes nearest Γ also stand for the longer waves that the mesh misses, so their shares, and those of the lowest frequencies, depend on the mesh. The four-phonon rates are sampled at random, so the lifetime and share of a mode that is scattered mostly that way can be far off.", "Tunnelling between branches is in the conductivity, and is left out of the shares of the heat and of the medians.", "An element's sites are numbered in the order in which the structure lists them.", "Wavevectors q are in the reciprocal axes of the conventional cell.", "The remaining notes are on the crystal's structure and ground state.", "The gap in r²SCAN+rVV10 is typically 20 to 30% too narrow, by our tests."], "caution": "Some of these results are doubtful; see the notes after them.", "structure": {"cell": {"a": 6.559, "b": 6.989, "c": 9.113, "beta": 109.89}, "sites": [["Ba", "2e", 0.1688, 0.25, 0.4053], ["Ba", "2e", 0.296, 0.25, 0.9637], ["Si", "2e", 0.6958, 0.25, 0.7797], ["Se", "4f", 0.476, 0.5079, 0.7128], ["S", "2e", 0.8459, 0.25, 0.029], ["S", "2e", 0.9145, 0.25, 0.6542]], "relaxed_in": "r²SCAN+rVV10", "starting_structure": "a calculated one from the Open Quantum Materials Database"}, "values": {"conductivity_W_per_m_K": 0.51, "conductivity_by_axis_W_per_m_K": {"a": 0.45, "b": 0.53, "c": 0.56}, "principal_conductivities_W_per_m_K": [0.42, 0.53, 0.56], "isotopically_pure_conductivity_W_per_m_K": 0.51, "conductivity_in_100_nm_grains_W_per_m_K": 0.46, "conductivity_by_axis_within_one_100_nm_grain_W_per_m_K": {"a": 0.4, "b": 0.5, "c": 0.48}, "frequency_below_which_heat_is_carried_in_100_nm_grains_cm-1": {"50%": 36, "90%": 163}, "percent_of_heat_by_the_lowest_three_branches_in_100_nm_grains": 55, "lattice_thermal_diffusivity_mm2_per_s": 0.37, "isochoric_heat_capacity_MJ_per_m3_K": 1.36, "heat_carriers": {"median_free_path_nm": 4.8, "median_speed_km_per_s": 1.7, "median_lifetime_ps": 2.6, "percent_of_heat_capacity_that_carries_half_the_heat": 0.95}, "frequency_below_which_heat_is_carried_cm-1": {"50%": 30, "90%": 151}, "percent_of_heat_by_frequency_cm-1": {"0 to 25": 42, "25 to 50": 22, "50 to 75": 10, "75 to 100": 8, "100 to 125": 6, "125 to 150": 2, "150 to 175": 3, "175 to 200": 1, "200 to 225": 1, "over 225": 4}, "percent_of_heat_by_branch": {"1": 20, "2": 26, "3": 15, "4": 3, "5": 2, "6": 2, "7 to 42": 33}, "modes_that_carry_the_most_heat": [{"branch": 2, "at": "q = (0, 0, 1/7)", "equivalent_wavevectors": 2, "frequency_cm-1": 13, "speed_km_per_s": 2.7, "lifetime_ps": 32, "percent_of_heat": 4.3}, {"branch": 1, "at": "q = (1/9, 0, −1/7)", "equivalent_wavevectors": 2, "frequency_cm-1": 11, "speed_km_per_s": 1.9, "lifetime_ps": 40, "percent_of_heat": 2.8}, {"branch": 3, "at": "q = (0, 0, 1/7)", "equivalent_wavevectors": 2, "frequency_cm-1": 21, "speed_km_per_s": 3.7, "lifetime_ps": 11, "percent_of_heat": 2.8}, {"branch": 3, "at": "q = (1/9, 0, 0)", "equivalent_wavevectors": 2, "frequency_cm-1": 18, "speed_km_per_s": 3.1, "lifetime_ps": 14, "percent_of_heat": 2.7}, {"branch": 2, "at": "q = (1/9, 0, 0)", "equivalent_wavevectors": 2, "frequency_cm-1": 15, "speed_km_per_s": 2.6, "lifetime_ps": 19, "percent_of_heat": 2.5}, {"branch": 2, "at": "q = (1/9, 1/9, 0)", "equivalent_wavevectors": 4, "frequency_cm-1": 19, "speed_km_per_s": 2.6, "lifetime_ps": 9.1, "percent_of_heat": 2.0}, {"branch": 2, "at": "q = (0, 1/9, 0)", "equivalent_wavevectors": 2, "frequency_cm-1": 12, "speed_km_per_s": 2.2, "lifetime_ps": 20, "percent_of_heat": 1.8}, {"branch": 3, "at": "q = (0, 1/9, 1/7)", "equivalent_wavevectors": 4, "frequency_cm-1": 28, "speed_km_per_s": 3.5, "lifetime_ps": 4.5, "percent_of_heat": 1.7}], "heat_capacity_weighted_anharmonic_linewidth_percent_of_frequency": 6.7, "that_linewidth_without_four_phonon_scattering_percent": 4.0, "cubic_forces_at_classical_thermal_displacements_percent_of_harmonic": 18, "four_phonon_percent_of_heat_carrying_phonons_scattering": 28, "tunnelling_percent_of_conductivity": 29}, "ground_state": {"method": "r²SCAN+rVV10", "program": "dft", "energy_above_hull_meV_per_atom": 37, "magnetic_order": "none"}, "notes_on_the_results": {"notes": ["The direction of the lowest principal value lies 6° from the normal to b and c.", "The conductivity would be 43% higher without four-phonon scattering, and unchanged in the relaxation-time approximation.", "Our own correction for the longest sound waves, which phono3py's mesh samples poorly, gives 10% of the conductivity.", "The grains' walls are taken to scatter every phonon. The conductivity in grains includes 0.15 W/(m K) of tunnelling, which was calculated again with the walls' scattering added to the modes' widths. The values by axis within one grain include tunnelling.", "Tunnelling isn't calculated again for the mean values without four-phonon scattering and with one isotope of each element, but is held at 0.15 W/(m K).", "By the fitted force constants, the lowest optical mode at Γ is 28 cm⁻¹, with 40% of its kinetic energy on S (24% on S1 and 16% on S2), 31% on Se and 24% on Ba (14% on Ba1 and 10% on Ba2); and the lowest mode of the waves that double the cell, at q = (1/2, 0, 1/2), is 18 cm⁻¹, with 51% of its kinetic energy on S (27% on S1 and 24% on S2) and 37% on Se. Under 40 cm⁻¹ the fit can be off by tens of cm⁻¹, and can hide a weak instability. A mode can be low because its atoms are heavy, so these shares needn't show which atom is held most loosely.", "At 300 K its phonons are strongly damped. Heat then also shifts their frequencies, which is left out, and can change the value by a third or more.", "A separate calculation of its harmonic spectrum, by frozen waves, found no imaginary mode at its own wavevectors.", "The remaining notes are on the crystal's structure and ground state.", "The crystal lies 37 meV per atom above another structure of this formula, one from OQMD in space group P2_1/m too but with its atoms arranged differently."]}, "run_times": {"this_property": ["Drawing of randomly displaced supercells: 1 s on 4 vCPUs (AMD EPYC).", "r²SCAN+rVV10 single point, 104 runs: from 9 s (56 atoms, 4 k-points) to 62 s (70 atoms, 12 k-points) on 16 vCPUs, summing to 39 min.", "r²SCAN DFPT permittivity and Born charges with their ground state (14 atoms, 48 k-points, further k-points of its own for the field's response): 2.3 min on 16 vCPUs (Intel Xeon).", "phono3py and FourPhonon, phonon Boltzmann transport with three-phonon scattering and randomly sampled four-phonon processes, after a fit of force constants to given forces (14 atoms, 567 three-phonon q-points): 5.9 min on 16 vCPUs (AMD EPYC).", "Together these used 13 vCPU-hours."]}}